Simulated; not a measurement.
{"title": "Dissociative adsorption, on bare Pt(111): O₂ dissociates at its O–O bond", "sort": "dissociative adsorption", "process": "Steps of this sort occur in chemical vapour and atomic layer deposition. These molecules and this surface are one of many combinations that were calculated for comparison, and need not be a working process.", "equation": "O₂ → O* + O*", "notation": "A star marks what is bound to the surface.", "surface": "bare Pt(111)", "molecules": ["O₂, oxygen"], "series": [{"series": "on several surfaces: O₂ dissociates at its O–O bond", "what_changes": "the surface", "here": "bare Pt(111)"}], "method": {"slab": "The slab was cut from the bulk crystal, with 4 atomic layers. The lowest 2 are held at the bulk's places. The cell has r²SCAN+rVV10's own lattice constants. For this record DFT relaxed all but the 32 held atoms of the slab's 64 (Pt₆₄), in a periodic cell of 11.10 by 11.10 Å at 120° (1.07 nm²) that is 22.5 Å high.", "dft": "Plane-wave PAW DFT in our DFT code, with a cutoff of 570 eV (around which the plane waves fade out), a 3×3 mesh of k-points centred on Γ, Gaussian smearing of 0.2 eV and a dipole correction. Each gas is one molecule in a box, at the same cutoff. Structures were converged on r²SCAN+rVV10's own forces, to 0.03 eV/Å unless a doubt says otherwise, by our optimiser, in which a learned potential only chooses the next point. Each energy is then a single point with a search for lower electronic states, magnetic ones included. The values in rev-vdW-DF2 and RPBE are such single points on r²SCAN+rVV10's structures, and not those methods' own minima or saddles. RPBE has no dispersion term, so can put a state that dispersion binds, as it does a large adsorbed molecule, far too high.", "search": "Paths were searched with the potential PET-MAD (PET-MAD-S 1.6, learned from r²SCAN without spin), with D3(BJ) added. From 2 choices of reacting atoms it relaxed 218 poses with the bonds half made, tried to climb from 35 of them to saddles, and drove the bonds from 20 other starts, and found 46 paths, repeats included. The choices were of these sorts: over one Pt atom; with the molecule's O brought to a Pt atom bonded to nine Pt, and its O to a Pt atom bonded to nine Pt. A second learned potential made 145 further searches for saddles and relaxed 200 poses of the adsorbed gas. 7 of the lowest paths were then tried in DFT. The record gives one that runs downhill from the gas if there is one, and otherwise the lowest, preferring those without side reactions. Each saddle has a negative curvature in DFT, and was followed down on both sides. A lower path, or another reaction altogether, may exist. Any barrier between the gas and the path's start wasn't searched for in DFT.", "zero_point_terms": "They are harmonic, from the vibrations of 4 atoms at and around the reacting bonds, with all the others held. Each is for r²SCAN+rVV10's own states, and needn't suit a method whose value is between others.", "warnings": "The optimiser's points go through the program's interface for dynamics, which can warn of a trajectory's energy whenever the search jumps to an unrelated structure. A real change of electronic state at a given structure shows against its single point, and is then listed as a doubt."}, "known_errors": ["This sort of step missed our check against measurements. Against 10 barriers from the gas to the dissociation of H₂, CH₄ and NH₃ on elemental metals, derived from experiments, r²SCAN+rVV10 was off by 0.34 eV on average (55% of their mean size), and too low in 9. Of 24 differences over 0.3 eV between those cases, r²SCAN+rVV10 had the right sign in 24, and was off by 0.26 eV (35%) on average. Most of the references are for a rigid face, where ours relaxes. That of H₂ on Ru is on the way in from the gas, where ours is a later saddle. No precursor was checked.", "In 97 random steps of this kind, searched with one potential, a second search with twice the tries found a path more than 0.1 eV lower, or one with no barrier, in 16, where barriers averaged 0.9 eV. Three slower ones hadn't ended, and neither search can find a mechanism that wasn't among its routes.", "On our structures, mostly of non-metals, VASP's single points repeated 133 of r²SCAN+rVV10's barriers to 0.008 eV on average (1% of their mean size), and 159 reaction energies to 0.012 eV (1%). A finer k-mesh moved such values by under 0.01 eV on average (under 1%), and by 0.17 eV at most.", "Energies are electronic ones, extrapolated to no smearing, with no zero-point, thermal or entropy terms and no spin–orbit coupling. They hold for this slab and coverage, and the slab's size wasn't varied for this case."], "doubts": ["Some of these results are doubtful; see the notes after them."], "reacting_bonds": {"site_and_mechanism": "with the molecule's O brought to a Pt atom bonded to nine Pt, and its O to a Pt atom bonded to nine Pt", "bonds_to_break": ["O65–O66"], "pairs_that_the_search_drew_together": ["O65–Pt60", "O66–Pt57"]}, "outcome": "One saddle was found on the path.", "values": [{"quantity": "barrier", "definition": "The energy of the saddle less that of the path's start.", "eV": {"r²SCAN+rVV10": 0.49, "rev-vdW-DF2": 0.37, "RPBE": 0.38}, "agreement": "The slab's 2 methods with dispersion span 0.12 eV, or 24% of r²SCAN+rVV10's value.", "zero_point_term_to_add_eV": {"r²SCAN+rVV10": -0.04}}, {"quantity": "saddle's energy from the gas", "definition": "The energy of the saddle less that of the reactants apart. It's negative where the saddle lies below the gas's level.", "eV": {"r²SCAN+rVV10": -0.28, "rev-vdW-DF2": -0.35, "RPBE": 0.5}, "agreement": "The slab's 2 methods with dispersion agree on the sign, and span 0.07 eV, or 25% of r²SCAN+rVV10's value. RPBE, without dispersion, has the opposite sign to r²SCAN+rVV10.", "zero_point_term_to_add_eV": {"r²SCAN+rVV10": 0.01}}, {"quantity": "reverse barrier", "definition": "The energy of the saddle less that of the path's end.", "eV": {"r²SCAN+rVV10": 0.57, "rev-vdW-DF2": 0.38, "RPBE": 0.48}, "agreement": "The slab's 2 methods with dispersion span 0.19 eV, or 33% of r²SCAN+rVV10's value.", "zero_point_term_to_add_eV": {"r²SCAN+rVV10": -0.01}}, {"quantity": "largest rise", "definition": "Each method's own largest rise from one state to a later one, between the reactants and the products, among the states that it calculated. In r²SCAN+rVV10 it's from the path's start to the saddle.", "eV": {"r²SCAN+rVV10": 0.49, "rev-vdW-DF2": 0.37, "RPBE": 0.5}, "agreement": "The slab's 2 methods with dispersion span 0.12 eV, or 24% of r²SCAN+rVV10's value.", "zero_point_term_to_add_eV": {"r²SCAN+rVV10": -0.04}}, {"quantity": "adsorption energy", "definition": "The energy of the path's start less that of the reactants apart. It's negative where the gas binds, before it reacts. Only places near the reacting sites were searched.", "eV": {"r²SCAN+rVV10": -0.77, "rev-vdW-DF2": -0.72, "RPBE": 0.11}, "agreement": "The slab's 2 methods with dispersion agree on the sign, and span 0.05 eV, or 6% of r²SCAN+rVV10's value. RPBE, without dispersion, has the opposite sign to r²SCAN+rVV10.", "zero_point_term_to_add_eV": {"r²SCAN+rVV10": 0.05}}, {"quantity": "reaction energy", "definition": "The energy of the path's end less that of the reactants apart. It's negative where the step releases energy. The product is the minimum in which this path ends, and may not be the lowest.", "eV": {"r²SCAN+rVV10": -0.85, "rev-vdW-DF2": -0.74, "RPBE": 0.02}, "agreement": "The slab's 2 methods with dispersion agree on the sign, and span 0.11 eV, or 13% of r²SCAN+rVV10's value.", "zero_point_term_to_add_eV": {"r²SCAN+rVV10": 0.02}}, {"quantity": "reaction energy to the lowest product found", "definition": "The same equation's energy, to the lowest product of a separate search over sites and conformers, which a learned potential proposed and DFT relaxed. No path to that product was calculated. This case's series take this value. Its route or site, before it relaxed: over one Pt atom. In it O65 is bonded to Pt55, Pt56 and Pt60; O66 is bonded to Pt61, Pt57 and Pt60.", "eV": {"r²SCAN+rVV10": -2.54, "rev-vdW-DF2": -2.26, "RPBE": -1.21}, "agreement": "The slab's 2 methods with dispersion agree on the sign, and span 0.28 eV, or 11% of r²SCAN+rVV10's value. RPBE, without dispersion, has the same sign as r²SCAN+rVV10."}], "rate_constants": {"about": "log₁₀ of rates in s⁻¹ over one saddle at one site, by harmonic transition-state theory. Each takes its method's energies, and r²SCAN+rVV10's quantum vibrations of the atoms that the zero-point terms cover, with those under 50 cm⁻¹ raised to that. The spread is that of the methods with dispersion. It isn't the whole error, since tunnelling, other paths, anharmonic motion and the other atoms' entropy are left out. None is given where a barrier is too low for the theory, or from a molecule that the method binds by under 3kT. They haven't been checked against measurements, and aren't rates of growth or etching.", "tables": [{"of": "From the gas over the saddle. It's for a free site and an ideal gas at 1 Torr, and holds while adsorbed molecules mostly desorb again. None is given where they would mostly fill the site.", "rates": [{"celsius": 200, "log10_per_second": {"r²SCAN+rVV10": 4.9, "rev-vdW-DF2": null, "RPBE": -3.4}}, {"celsius": 300, "log10_per_second": {"r²SCAN+rVV10": 4.4, "rev-vdW-DF2": null, "RPBE": -2.4}}, {"celsius": 400, "log10_per_second": {"r²SCAN+rVV10": 4.1, "rev-vdW-DF2": 4.7, "RPBE": -1.7}, "spread_in_decades": 0.6}]}, {"of": "From the path's start over the saddle. The molecule can desorb instead, so this doesn't rank gases by how readily they react.", "rates": [{"celsius": 100, "log10_per_second": {"r²SCAN+rVV10": 7.0, "rev-vdW-DF2": 8.7, "RPBE": null}, "spread_in_decades": 1.7}, {"celsius": 200, "log10_per_second": {"r²SCAN+rVV10": 8.4, "rev-vdW-DF2": 9.7, "RPBE": null}, "spread_in_decades": 1.3}, {"celsius": 300, "log10_per_second": {"r²SCAN+rVV10": 9.3, "rev-vdW-DF2": 10.4, "RPBE": null}, "spread_in_decades": 1.1}, {"celsius": 400, "log10_per_second": {"r²SCAN+rVV10": 9.9, "rev-vdW-DF2": 10.9, "RPBE": null}, "spread_in_decades": 1.0}]}, {"of": "Backwards from the path's end over the saddle.", "rates": [{"celsius": 100, "log10_per_second": {"r²SCAN+rVV10": 4.6, "rev-vdW-DF2": 7.0, "RPBE": 5.8}, "spread_in_decades": 2.4}, {"celsius": 200, "log10_per_second": {"r²SCAN+rVV10": 6.2, "rev-vdW-DF2": 8.1, "RPBE": 7.2}, "spread_in_decades": 1.9}, {"celsius": 300, "log10_per_second": {"r²SCAN+rVV10": 7.2, "rev-vdW-DF2": 8.8, "RPBE": 8.0}, "spread_in_decades": 1.6}, {"celsius": 400, "log10_per_second": {"r²SCAN+rVV10": 8.0, "rev-vdW-DF2": 9.3, "RPBE": 8.6}, "spread_in_decades": 1.3}]}]}, "notes": ["In rev-vdW-DF2 the atoms' moments differ much from r²SCAN+rVV10's in the path's end.", "In RPBE the atoms' moments differ much from r²SCAN+rVV10's in the path's end."], "states": {"about": "All of these are r²SCAN+rVV10's, unless a key names another method. An atom's number is its place in the cell, and a bonded neighbour is any atom within about 1.3 times the sum of the covalent radii, which at a saddle can be a mere contact. Energies count from the surface before the step, with any arriving gas far away. An imaginary wavenumber is from DFT's curvature along a direction that the optimiser's model gave, so its size is a lower limit. Stiff vibrations are the harmonic ones above 1300 cm⁻¹, of the atoms around the reacting bonds alone. Atoms' moments are Hirshfeld's. Where a molecule has no bound empty level, its LUMO is a state of its box. A d band's centre is taken from 10 eV below the Fermi level to 5 eV above. The dipole is the whole cell's, and is positive where its positive end is on top.", "in_order": [{"state": "the surface before the step", "is": "a minimum", "bonded_neighbours_Å": {"Pt57": "9 Pt at 2.78 to 2.79", "Pt60": "9 Pt at 2.77 to 2.79"}, "bader_charges_e": {"Pt57": -0.05, "Pt60": -0.05}, "work_function_eV": 5.82, "d_band_centres_from_the_fermi_level_eV": {"Pt57": -2.42, "Pt60": -2.42}, "dipole_e_Å": 0.0}, {"state": "the arriving gas", "is": "a molecule of O₂", "lengths_Å": {"O65–O66": 1.21}, "stiff_vibrations_per_cm": [1627], "bonded_neighbours_Å": {"O65": "O66 1.21", "O66": "O65 1.21"}, "bader_charges_e": {"O65": 0.0, "O66": 0.0}, "moments_muB": {"molecule": 2.0, "O65": 1.0, "O66": 1.0}, "homo_lumo_gap_eV": {"r²SCAN+rVV10": 3.44}}, {"state": "the path's start", "is": "a minimum", "energy_eV": -0.77, "lengths_Å": {"O65–O66": 1.39, "O65–Pt60": 2.0, "O66–Pt57": 2.13}, "bonded_neighbours_Å": {"Pt57": "O66 2.13, 9 Pt at 2.69 to 3.03", "Pt60": "O65 2.00, 9 Pt at 2.68 to 3.03", "O65": "O66 1.39, Pt60 2.00", "O66": "O65 1.39, Pt61 2.13, Pt57 2.13"}, "bader_charges_e": {"Pt57": 0.16, "Pt60": 0.24, "O65": -0.32, "O66": -0.37, "sum over the atoms from the gas": -0.69}, "work_function_eV": 5.95, "dipole_e_Å": -0.08, "other_bonds_since_the_reactants": "Pt61–O66 formed"}, {"state": "the saddle", "is": "a saddle", "energy_eV": -0.28, "lengths_Å": {"O65–O66": 1.93, "O65–Pt60": 1.83, "O66–Pt57": 1.98}, "imaginary_wavenumber_per_cm": 557, "bonded_neighbours_Å": {"Pt57": "O66 1.98, 9 Pt at 2.70 to 3.09", "Pt60": "O65 1.83, 9 Pt at 2.67 to 3.09", "O65": "Pt60 1.83", "O66": "Pt61 1.98, Pt57 1.98"}, "bader_charges_e": {"Pt57": 0.25, "Pt60": 0.38, "O65": -0.47, "O66": -0.55, "sum over the atoms from the gas": -1.02}, "moments_muB": {"cell": 0.58, "Pt57": -0.02, "Pt60": 0.14, "O65": 0.31, "O66": -0.04}, "work_function_eV": 6.09, "dipole_e_Å": -0.16, "other_bonds_since_the_reactants": "Pt61–O66 formed"}, {"state": "the path's end", "is": "a minimum", "energy_eV": -0.85, "lengths_Å": {"O65–O66": 3.24, "O65–Pt60": 1.8, "O66–Pt57": 2.02}, "bonded_neighbours_Å": {"Pt57": "O66 2.02, 9 Pt at 2.70 to 2.98", "Pt60": "O65 1.80, 9 Pt at 2.78 to 2.90", "O65": "Pt60 1.80", "O66": "Pt57 2.02, Pt61 2.02, Pt62 2.03"}, "bader_charges_e": {"Pt57": 0.22, "Pt60": 0.41, "O65": -0.48, "O66": -0.72, "sum over the atoms from the gas": -1.2}, "moments_muB": {"cell": 5.73, "Pt57": 0.03, "Pt60": 0.55, "O65": 0.89, "O66": 0.0}, "work_function_eV": 6.04, "dipole_e_Å": -0.14, "other_bonds_since_the_reactants": "Pt61–O66 and Pt62–O66 formed"}]}, "structures": {"about": "Positions in Å of the reacting groups and the atoms that hold them, with the vacuum along +z. The slab is periodic in its plane, so two bonded atoms may be printed a cell apart. The minima and saddles are r²SCAN+rVV10's.", "the path's start": "Pt57 5.50 6.54 12.83; Pt60 6.94 3.87 12.83; Pt61 8.38 6.54 12.83; Pt62 6.94 8.92 12.76; O65 6.94 4.76 14.62; O66 6.94 6.13 14.34", "the saddle": "Pt57 5.50 6.57 12.87; Pt60 6.94 3.83 12.88; Pt61 8.38 6.57 12.87; Pt62 6.94 8.96 12.75; O65 6.94 4.49 14.58; O66 6.94 6.38 14.22", "the path's end": "Pt57 5.45 6.46 12.88; Pt60 6.94 3.98 12.92; Pt61 8.43 6.46 12.88; Pt62 6.94 8.91 12.91; O65 6.89 4.05 14.71; O66 6.94 7.21 14.02"}, "notes_on_the_results": {"doubts": ["The program warned of the electronic state or energy of the lowest product (unconfirmed state).", "The program warned of the electronic state or energy of the surface before the step (unconfirmed nonmagnetic state).", "The program warned of the electronic state or energy of the path's start (unconfirmed state)."]}, "run_times": ["search for the step's paths with the learned potential PET-MAD and D3(BJ) (66 atoms): 3,185 s on 16 vCPUs (AMD EPYC).", "first guesses at the step's saddles with the learned potential PET-MAD and D3(BJ) (66 atoms): 249 s on 16 vCPUs (AMD EPYC).", "searches for saddles and their ends with a learned potential, and not DFT, 3 runs (66 atoms): 22 to 353 s each on one shared H100.", "turning groups about their bonds, with no energies: 2 s on 4 vCPUs (AMD EPYC).", "relaxations with a learned potential, and not DFT, 2 runs (66 atoms): 14 to 15 s each on one shared H100.", "checks of the proposed structures with the learned potential PET-MAD and D3(BJ), 2 runs (66 atoms): 15 to 70 s each on 8 vCPUs (AMD EPYC, Intel Xeon).", "r²SCAN+rVV10 relaxation in our DFT code, with the learned potential PET-MAD choosing the steps, 8 runs (64 to 66 atoms): 132 to 4,203 s each on 16 vCPUs (AMD EPYC, Intel Xeon).", "r²SCAN+rVV10 single point in our DFT code, with a search for lower electronic states, 11 runs (64 to 66 atoms): 822 to 4,442 s each on 16 vCPUs (AMD EPYC, AMD EPYC 9755, Intel Xeon, Intel Xeon 6975P-C, Intel Xeon Platinum 8259CL, Intel Xeon Platinum 8488C).", "r²SCAN+rVV10 relaxation of a molecule in our DFT code, with the learned potential PET-MAD choosing the steps (2 atoms): 132 s on 8 vCPUs (Intel Xeon).", "r²SCAN+rVV10 single point of a molecule in our DFT code, with a search for lower electronic states (2 atoms): 92 s on 8 vCPUs (Intel Xeon).", "r²SCAN+rVV10 search for saddles and their ends in our DFT code, with the learned potential PET-MAD choosing the steps (66 atoms): 22,548 s on 16 vCPUs (AMD EPYC).", "search for the lowest product with the learned potential PET-MAD and D3(BJ) (66 atoms): 185 s on 16 vCPUs (AMD EPYC).", "rev-vdW-DF2 single point in our DFT code, with a search for lower electronic states, 2 runs (64 to 66 atoms): 267 to 736 s each on 16 vCPUs (AMD EPYC, Intel Xeon Platinum 8488C).", "RPBE single point in our DFT code, with a search for lower electronic states, 2 runs (64 to 66 atoms): 257 to 462 s each on 16 vCPUs (AMD EPYC).", "rev-vdW-DF2 single point of a molecule in our DFT code, with a search for lower electronic states (2 atoms): 84 s on 8 vCPUs (Intel Xeon).", "RPBE single point of a molecule in our DFT code, with a search for lower electronic states (2 atoms): 23 s on 8 vCPUs (Intel Xeon).", "rev-vdW-DF2 single points on 3 structures in our DFT code, with a search for lower electronic states (66 atoms): 1,473 s on 16 vCPUs (AMD EPYC).", "RPBE single points on 3 structures in our DFT code, with a search for lower electronic states (66 atoms): 1,089 s on 16 vCPUs (AMD EPYC).", "r²SCAN+rVV10 force constants by finite differences in our DFT code, 4 runs (64 to 66 atoms): 1,236 to 4,585 s each on 16 vCPUs (Intel Xeon, Intel Xeon 6975P-C).", "r²SCAN+rVV10 force constants by finite differences in our DFT code (2 atoms): 153 s on 8 vCPUs (Intel Xeon)."]}